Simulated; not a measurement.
{"formula": "CaNi2O4", "space_group": "P2/c", "property": "magnetic ground state among collinear orders", "method": {"name": "r²SCAN+U (U = 2.4 eV on Ni)", "program": "dft", "known_error": "On oxides and halides with a U in our tests, it told rightly whether a magnet has a net moment or is an antiferromagnet in 158 of 184, missed measured ordered moments by 0.3 μB on average, and gave an order to 10 of 11 that really have none."}, "notes": ["The moments are spins alone, and a site's is that within a sphere whose radius is about 0.4 of its atom's shortest bond.", "A label such as Ni1 counts that element's sites, in the structure's order.", "In our tests on oxides, the gap in r²SCAN with a U missed measured ones by 0.5 eV on average, and was about as often too wide as too narrow."], "caution": "Some of these results are doubtful; see the notes after them.", "structure": {"cell": {"a": 5.841, "b": 4.942, "c": 11.937, "beta": 114.85}, "sites": [["Ca", "2e", 0, 0.1371, 0.25], ["Ca", "2f", 0.5, 0.5273, 0.25], ["Ni", "2a", 0, 0, 0], ["Ni", "2d", 0.5, 0, 0], ["Ni", "4g", 0.2419, 0.496, 0.9916], ["O", "4g", 0.1159, 0.3224, 0.0986], ["O", "4g", 0.1958, 0.1732, 0.9038], ["O", "4g", 0.3029, 0.1838, 0.586], ["O", "4g", 0.3863, 0.3281, 0.397]], "relaxed_in": "r²SCAN+U (U = 2.4 eV on Ni)", "starting_structure": "a calculated one from the Materials Project"}, "values": {"magnetic_order": "ferrimagnetic", "kind_of_order_is_decided_in_this_method": false, "net_moment_μB_per_formula_unit": 1.0, "magnetisation_T": 0.15, "site_moments_μB": {"Ni1": -0.95, "Ni2": 0.97, "Ni3": 0.96, "O1": 0.08, "O2": -0.19, "O3": 0.05, "O4": 0.04}, "list_of_orders": [{"order": "spins opposed in all of the Ni1–Ni3 pairs at 2.85 Å, all of the Ni2–Ni3 pairs at 2.86 Å and none of the Ni3–Ni3 pairs at 5.25 Å", "energy_meV_per_magnetic_atom": -1.9}, {"order": "spins opposed in all of the Ni1–Ni3 pairs at 2.85 Å, all of the Ni2–Ni3 pairs at 2.86 Å and all of the Ni3–Ni3 pairs at 5.25 Å", "energy_meV_per_magnetic_atom": -1.5}, {"order": "the ground state's order (spins opposed in all of the Ni1–Ni3 pairs at 2.85 Å, none of the Ni2–Ni3 pairs at 2.86 Å and none of the Ni3–Ni3 pairs at 5.25 Å)", "energy_meV_per_magnetic_atom": -1.2}, {"order": "parallel spins", "energy_meV_per_magnetic_atom": 0}]}, "ground_state": {"method": "r²SCAN+U", "program": "dft", "energy_above_hull_meV_per_atom": 7}, "notes_on_the_results": {"notes": ["By their coarse meshes of k-points, the list's energies can be several meV off.", "The magnetic order is undecided, since the lowest states are too close to rank with confidence. One of them has opposed spins and no net moment, and the values are for another. Spins are opposed in all of the Ni1–Ni3 pairs at 2.85 Å and in none of the Ni2–Ni3 pairs at 2.86 Å.", "No state is clearly lower than this one, of those found from 57 collinear starts. The list's distances and energies, per Ni, are from rougher runs with fewer k-points, on the structure relaxed from parallel spins. With the full k-points, and relaxed only where that promised a gain, this state lies 1.2 meV per Ni below parallel spins. Relaxing this order promised next to no gain, so its structure is the one to which the parallel start relaxed. In the rougher runs, an opposed order at −0.6 meV per Ni has a gap in r²SCAN+U that is 0.51 eV wider than parallel spins'. The list leaves out further states, from −1.2 up.", "The electrons with a U may settle in several states, and this is the lowest that a search found in this cell."]}}